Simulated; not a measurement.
{"formula": "GaP", "space_group": "F-43m", "property": "an insulator's quasiparticle gap, as photoemission measures it", "method": {"name": "G₀W₀, starting from the crystal as relaxed in r²SCAN", "program": "dft", "settings": {"start": "HSE06"}, "as_run": ["G₀W₀ from HSE06, by the DFT code, on the structure that r²SCAN relaxed in the DFT code, with the screening's full dependence on frequency and without spin–orbit coupling or phonons."], "by_quantity": ["band gap, least direct gap: G₀W₀ from HSE06"], "in_general": "One step of many-body perturbation theory corrects a starting functional's band edges for screened exchange and correlation. Excitons, phonons and spin–orbit coupling, which usually lower absorption edges, are left out. Started from r²SCAN it averaged 0.1 eV above 24 simple solids' measured gaps, and started from HSE06 0.3, scattering by 0.2. From r²SCAN, shallow filled d levels left gaps too narrow, by 1.4 eV in CuCl and 0.5 in ZnO, probably partly because our basis is incomplete. The DFT code calculates the quasiparticle levels. Our own scripts extrapolate them in plane waves and k-points, interpolate the corrections onto the crystal's denser bands, and for heavy atoms may estimate spin–orbit coupling from its effect in r²SCAN."}, "notes": ["G₀W₀ from HSE06, by the DFT code, on the structure that r²SCAN relaxed in the DFT code, with the screening's full dependence on frequency and without spin–orbit coupling or phonons."], "caution": "Some of these results are doubtful; see the notes after them.", "values": {"band_gap_by_G₀W₀_from_HSE06_in_eV": 2.55, "least_direct_gap_by_G₀W₀_from_HSE06_in_eV": 3.06, "excess_of_the_least_direct_gap_over_the_band_gap_by_G₀W₀_from_HSE06_in_eV": 0.51}, "structure": {"cell": {"a": 5.451}, "sites": [["Ga", "4a", 0, 0, 0], ["P", "4c", 0.25, 0.25, 0.25]], "relaxed_in": "r²SCAN", "starting_structure": "a measured one from the Crystallography Open Database"}, "notes_on_the_results": {"notes": ["Band gap by G₀W₀: 2.55 eV, indirect, from Γ to a point near k = (0.91, 0, 0). The least direct gap is 3.06 eV, at Γ. Here k is in the reciprocal axes of the conventional cell.", "In HSE06, G₀W₀'s two edge states lie 2.26 eV apart. With bare exact exchange in place of HSE06's exchange and correlation they would lie 7.1 eV apart, so screening takes back 4.6 eV. The quasiparticles' weights Z are 0.79 at the top and 0.82 at the bottom.", "Convergence: 512 k-points, with the screening and the empty bands cut off at 100 eV, give an unconverged 2.38 eV. Extrapolating the mesh, from 128 and 512 points, changes that by +0.01 eV. Extrapolating the basis, by runs with harder PAW files and cutoffs of up to 600 eV on a coarser mesh, from r²SCAN, changes it by +0.17 eV. An edge lies between the mesh's points, where the correction is interpolated. The numerical error is about ±0.06 eV, mostly from the basis.", "Spin–orbit coupling narrows r²SCAN's gap by 0.03 eV."], "on_the_method": {"caveats": ["An edge lies between the mesh's points, where the correction is interpolated. The numerical error is about ±0.06 eV, mostly from the basis."], "uncertainty_of_the_calculation": {"band gap": "0.06 eV"}}}, "run_times": {"this_calculation": ["G₀W₀@HSE06 quasiparticle energies with their ground state, 3 runs (2 atoms, 101 bands, 100 eV screening cutoff): from 15 s (4×4×4 k-mesh) to 1.8 min (8×8×8 k-mesh) on 4 vCPUs, summing to 2.5 min.", "G₀W₀@r²SCAN quasiparticle energies with their ground state, 4 runs (2 atoms, 2×2×2 k-mesh): from 2 s (101 bands, 100 eV screening cutoff) to 1.8 min (1,365 bands, 600 eV screening cutoff) on 4 vCPUs (Intel Xeon), summing to 2.8 min.", "r²SCAN single point with band energies, 3 runs (2 atoms, 6×6×6 k-mesh): from 1 s (bands at 9 k-points) to 1 s (bands at 2 k-points) on 4 vCPUs, summing to 3 s.", "r²SCAN+SOC single point with band energies (2 atoms, 6×6×6 k-mesh, with a search for the band edges over many further k-points): 7 s on 4 vCPUs (Intel Xeon).", "Together these used 22 vCPU-minutes."]}}